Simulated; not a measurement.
{"material": "amorphous SiO₂/largely crystalline HfO₂ with an oxide layer of Lu, at 3.6×10¹⁴ cations/cm²", "family": "thinner and thicker dipole layers between amorphous silica and largely crystalline hafnia", "design": {"dopant": "Lu", "codopant": null, "share": 50, "cations": 4}, "added_cations_1e14_per_cm2": {"Lu": 3.63}, "method": "Learned potentials made this structure. NEP89 quenched the two films, and PET-MAD relaxed them, and then, with every mass set to 25 u, melted the middle of the stack at 5000 K, held it at 3200 K for 4.5 ps, cooled it to 1400 K in 9 ps and then to 100 K, and relaxed it. r²SCAN at 500 eV (PAW, Γ point, dipole correction) then relaxed it for up to 12 steps, towards 0.12 eV/Å. Atoms tagged 0 stayed where the potentials put them, and those tagged 2 moved as one body. The undoped stacks' and crystalline oxides' values were calculated beforehand in the DFT code, with the same PAW files. A threshold shift is the vacuum step of a blank, which is the same stack with a layer of HfO₂, less this stack's. The blank's layer has as many cations as this one. What HSE06 adds to the blank is taken from a blank with eight. No cell was tested for whether bonds still join the silica to the hafnia.", "check_against_measurements": "At this dose the method failed its check. With La, Al and Y, mean shifts from the blank were 0.165 V off, where predicting no shift gives 0.166, though the three came out in the measured order. From the stack with no layer, which wasn't the check's zero, they were 0.05 V off. The measured values were interpolated or scaled from other doses, and the other elements and quantities are unchecked at this one. No measured shift was compared for Lu.", "limits": "There is no silicon channel, gate metal or fixed charge, and the layer was put at the interface by hand. The potentials have no explicit long-range electrostatics. PET-MAD's energies favour large dipoles more than r²SCAN's do, so it probably exaggerates differences between layers. The slab's free faces can set its gap. The melt's height is fixed by an assumed volume for each oxide, which the added thickness mostly repeats.", "note": "This is one small glass. Its step scatters from glass to glass by 0.6 to 1.2 V, depending on the layer, so only the mean of many is a prediction. A state's shares are as the DFT code divides it among the atoms, and another division would give other shares.", "zero_of_the_shifts": "The blank only adds HfO₂ to HfO₂, which should shift nothing, yet its vacuum step lies 0.21 ± 0.05 V from that of the stack with no layer, for an unknown cause. So the zero of these shifts is unsure by about that much, and those from the blank were mostly more negative than the measured ones. This layer's mean shift is negative from the blank and positive from the stack with no layer, so the calculation doesn't show which way it moves a threshold.", "threshold_shift_of_all_cells_V": {"mean": -0.047, "standard_error": 0.087, "cells": 128, "mean_from_the_stack_with_no_layer": 0.166}, "r2SCAN": {"vacuum_step_hafnia_less_silica_eV": -1.903, "slab_gap_eV": 3.809, "highest_filled_state_shares": {"O": 0.87, "Si": 0.02, "Hf": 0.0, "Lu": 0.1}, "lowest_empty_state_shares": {"O": 0.39, "Si": 0.0, "Hf": 0.61, "Lu": 0.0}, "threshold_shift_V": 0.065, "largest_force_left_eV_per_angstrom": 0.162, "dopants": {"Lu": {"effective_coordination_number": 4.47, "oxygen_bond_angstrom": 2.154, "share_of_its_oxygens_on_Si": 0.76, "share_of_its_oxygens_on_Hf": 0.41}}, "Si_O_Si_bridges": 41, "oxygens_on_one_Si": 14, "O_O_bonds": 0}, "structure_from_the_learned_potentials": {"cell_angstrom": [10.5, 10.5, 28.0], "elements": "O Si Si O O Si Si O O Si O O O O O O Si Si O O O O O Si O O O O O Si O O Si Si Si O O O O O Si O Si O O Si O Si O O O O O O Si Si Si O Si O Si O O O O O Si Si Si O O O O O O O Hf O O Hf Hf O Hf O Hf O O Hf O O O Hf O O Hf O Hf O O Hf O O O O Hf O O O Hf Hf O O O Hf O Hf O Hf O O O Hf O Hf O Hf O O O Hf O O Hf O O Hf O Hf O O O Hf O O O Lu O O Lu O Lu O O Lu", "tags": "0111011010010010000011001111000001011000110100110100011000110100110110001221211212112121121222211112112222122112222121112112211212111221221121221111111111", "positions_angstrom": [[3.617, 1.126, 7.446], [2.734, 8.205, 14.028], [7.494, 0.854, 11.845], [8.107, 1.062, 10.35], [2.63, 7.328, 5.62], [4.023, 2.528, 13.942], [1.394, 1.264, 10.886], [6.095, 4.151, 5.856], [6.69, 4.856, 12.127], [1.507, 3.139, 6.242], [9.418, 0.23, 6.073], [10.033, 8.174, 11.041], [2.141, 4.634, 6.003], [0.182, 6.115, 6.065], [5.949, 3.015, 10.284], [10.441, 2.784, 5.91], [6.279, 2.517, 6.047], [1.749, 6.162, 6.396], [7.219, 9.412, 6.925], [8.988, 1.961, 7.996], [1.803, 7.973, 12.651], [7.86, 6.722, 10.462], [2.459, 2.173, 5.346], [8.832, 9.543, 7.026], [5.466, 7.041, 11.273], [1.687, 7.97, 9.969], [6.688, 4.129, 16.975], [10.426, 5.741, 14.62], [9.32, 8.074, 6.63], [2.61, 7.685, 8.715], [4.846, 8.746, 6.386], [6.202, 2.205, 7.646], [6.778, 5.261, 6.847], [6.902, 6.441, 11.711], [9.443, 6.507, 7.001], [0.164, 1.254, 9.869], [7.015, 2.322, 12.496], [1.699, 2.822, 7.837], [9.465, 6.393, 8.633], [7.808, 2.2, 5.595], [9.13, 10.034, 14.174], [3.957, 9.025, 10.364], [3.26, 8.761, 6.163], [2.301, 9.546, 14.912], [5.09, 1.649, 5.33], [9.194, 1.832, 6.371], [2.729, 1.645, 9.971], [1.116, 8.616, 11.287], [9.324, 9.931, 8.525], [10.115, 5.692, 11.286], [3.969, 6.852, 9.029], [2.619, 8.9, 7.641], [6.53, 4.688, 8.347], [8.861, 8.458, 18.104], [6.002, 3.408, 11.833], [3.077, 2.262, 8.473], [6.088, 8.315, 7.292], [6.265, 6.781, 6.802], [9.48, 6.684, 10.232], [1.587, 10.178, 11.441], [3.602, 1.123, 5.815], [1.198, 2.021, 12.257], [8.343, 5.433, 6.502], [1.749, 6.509, 8.003], [8.596, 0.208, 12.79], [10.042, 8.778, 13.81], [5.746, 3.326, 8.724], [9.243, 0.916, 9.218], [4.895, 7.811, 9.962], [5.972, 8.356, 8.925], [3.092, 10.142, 5.313], [4.138, 3.494, 8.573], [1.593, 2.644, 18.939], [0.252, 7.931, 20.664], [0.3, 9.682, 22.619], [6.585, 0.987, 16.953], [1.666, 9.681, 21.144], [8.343, 3.085, 15.399], [4.28, 2.96, 18.268], [6.915, 2.674, 21.162], [0.094, 7.731, 18.52], [5.504, 0.929, 20.674], [8.006, 2.478, 17.221], [4.342, 6.003, 18.029], [9.507, 4.425, 22.254], [1.144, 7.994, 16.841], [8.359, 9.678, 22.684], [0.476, 4.495, 18.555], [3.648, 1.072, 13.386], [8.026, 4.424, 20.876], [7.836, 9.468, 15.088], [6.915, 6.175, 21.162], [3.102, 9.679, 22.678], [8.361, 6.178, 22.684], [1.666, 2.68, 21.141], [6.408, 9.741, 18.939], [5.281, 7.706, 18.481], [4.565, 3.393, 12.622], [7.558, 7.178, 12.995], [6.918, 9.676, 21.158], [8.997, 0.634, 17.632], [3.795, 0.734, 17.202], [5.545, 2.674, 22.635], [5.499, 4.424, 20.676], [1.665, 6.181, 21.144], [2.781, 7.931, 20.86], [10.092, 5.943, 17.497], [8.03, 7.926, 20.871], [9.505, 7.927, 22.254], [5.563, 4.589, 18.56], [6.694, 6.207, 19.102], [5.501, 7.92, 20.675], [8.36, 2.674, 22.688], [9.507, 0.927, 22.253], [5.546, 6.172, 22.635], [2.378, 9.667, 17.05], [0.25, 4.429, 20.662], [5.351, 1.079, 18.504], [2.671, 2.753, 14.912], [6.129, 8.249, 16.729], [0.302, 2.68, 22.62], [2.768, 2.563, 17.023], [6.738, 2.597, 19.037], [4.248, 4.428, 22.256], [5.544, 9.676, 22.625], [1.163, 6.098, 15.963], [1.435, 6.201, 19.14], [2.783, 0.928, 20.858], [1.709, 4.356, 16.924], [4.248, 7.927, 22.256], [2.676, 6.869, 14.9], [5.179, 2.801, 15.031], [0.162, 1.112, 18.535], [2.779, 4.433, 20.86], [0.301, 6.178, 22.62], [7.614, 9.621, 17.162], [0.254, 0.934, 20.662], [4.25, 0.927, 22.255], [1.103, 9.737, 18.822], [9.602, 2.993, 18.36], [8.032, 0.926, 20.868], [6.686, 4.087, 14.984], [3.103, 2.679, 22.671], [3.102, 6.181, 22.675], [6.214, 10.415, 11.805], [1.387, 1.065, 14.125], [6.153, 5.91, 14.886], [1.334, 1.069, 16.854], [6.193, 7.906, 14.583], [4.296, 8.525, 13.599], [9.749, 6.874, 13.068], [3.669, 8.812, 18.204], [10.015, 0.648, 14.894], [4.28, 10.061, 12.078]]}, "structure_after_r2SCAN": {"cell_angstrom": [10.5, 10.5, 28.0], "elements": "O Si Si O O Si Si O O Si O O O O O O Si Si O O O O O Si O O O O O Si O O Si Si Si O O O O O Si O Si O O Si O Si O O O O O O Si Si Si O Si O Si O O O O O Si Si Si O O O O O O O Hf O O Hf Hf O Hf O Hf O O Hf O O O Hf O O Hf O Hf O O Hf O O O O Hf O O O Hf Hf O O O Hf O Hf O Hf O O O Hf O Hf O Hf O O O Hf O O Hf O O Hf O Hf O O O Hf O O O Lu O O Lu O Lu O O Lu", "tags": "0111011010010010000011001111000001011000110100110100011000110100110110001221211212112121121222211112112222122112222121112112211212111221221121221111111111", "positions_angstrom": [[3.617, 1.126, 7.446], [2.613, 8.456, 13.984], [7.49, 0.738, 11.82], [7.968, 0.944, 10.274], [2.63, 7.328, 5.62], [4.068, 2.696, 13.928], [1.349, 1.304, 10.86], [6.095, 4.151, 5.856], [6.69, 4.797, 12.329], [1.507, 3.139, 6.242], [9.418, 0.23, 6.073], [9.981, 8.207, 10.97], [2.141, 4.634, 6.003], [0.182, 6.115, 6.065], [6.016, 3.062, 10.277], [10.441, 2.784, 5.91], [6.279, 2.517, 6.047], [1.749, 6.162, 6.396], [7.219, 9.412, 6.925], [8.988, 1.961, 7.996], [1.615, 8.089, 12.674], [7.886, 6.54, 10.513], [2.459, 2.173, 5.346], [8.832, 9.543, 7.026], [5.485, 6.937, 11.256], [1.712, 7.978, 9.982], [6.533, 4.522, 16.886], [10.437, 5.792, 14.594], [9.32, 8.074, 6.63], [2.61, 7.685, 8.715], [4.846, 8.746, 6.386], [6.202, 2.205, 7.646], [6.778, 5.261, 6.847], [6.908, 6.374, 11.764], [9.443, 6.507, 7.001], [0.058, 1.324, 9.931], [7.009, 2.204, 12.434], [1.699, 2.822, 7.837], [9.465, 6.393, 8.633], [7.808, 2.2, 5.595], [9.124, 10.114, 14.134], [4.015, 9.002, 10.44], [3.26, 8.761, 6.163], [2.171, 9.795, 14.868], [5.09, 1.649, 5.33], [9.194, 1.832, 6.371], [2.72, 1.614, 9.957], [1.056, 8.665, 11.231], [9.324, 9.931, 8.525], [10.236, 5.733, 11.27], [3.969, 6.852, 9.029], [2.619, 8.9, 7.641], [6.53, 4.688, 8.347], [8.67, 8.837, 17.993], [6.032, 3.349, 11.848], [3.077, 2.262, 8.473], [6.088, 8.315, 7.292], [6.265, 6.781, 6.802], [9.497, 6.657, 10.227], [1.544, 10.22, 11.356], [3.602, 1.123, 5.815], [1.283, 2.095, 12.222], [8.343, 5.433, 6.502], [1.749, 6.509, 8.003], [8.722, 0.136, 12.634], [9.898, 8.732, 14.038], [5.746, 3.326, 8.724], [9.185, 0.908, 9.214], [4.915, 7.782, 9.982], [5.972, 8.356, 8.925], [3.092, 10.142, 5.313], [4.138, 3.494, 8.573], [1.407, 3.003, 18.879], [0.046, 8.31, 20.585], [0.094, 10.061, 22.54], [6.41, 1.373, 16.867], [1.46, 10.059, 21.065], [8.277, 3.548, 15.361], [4.128, 3.334, 18.205], [6.709, 3.052, 21.084], [-0.116, 8.091, 18.434], [5.298, 1.307, 20.595], [7.833, 2.872, 17.125], [4.202, 6.377, 17.911], [9.301, 4.804, 22.176], [0.98, 8.342, 16.801], [8.153, 10.057, 22.606], [0.279, 4.851, 18.484], [3.692, 1.176, 13.585], [7.82, 4.802, 20.797], [7.724, 9.806, 14.992], [6.709, 6.554, 21.083], [2.896, 10.057, 22.6], [8.155, 6.557, 22.605], [1.46, 3.058, 21.063], [6.244, 10.11, 18.851], [5.148, 8.077, 18.348], [4.512, 3.326, 12.447], [7.565, 7.158, 13.015], [6.712, 10.054, 21.079], [8.844, 1.016, 17.487], [3.609, 1.079, 17.219], [5.339, 3.053, 22.556], [5.293, 4.802, 20.597], [1.459, 6.559, 21.065], [2.575, 8.31, 20.781], [9.908, 6.295, 17.421], [7.824, 8.304, 20.792], [9.299, 8.306, 22.175], [5.406, 4.968, 18.463], [6.53, 6.584, 19.023], [5.295, 8.298, 20.597], [8.154, 3.052, 22.609], [9.301, 1.306, 22.174], [5.34, 6.551, 22.556], [2.208, 9.987, 17.008], [0.044, 4.808, 20.584], [5.204, 1.447, 18.433], [2.75, 3.064, 14.903], [5.95, 8.657, 16.58], [0.096, 3.059, 22.541], [2.612, 2.92, 17.005], [6.573, 2.978, 18.964], [4.042, 4.807, 22.178], [5.338, 10.055, 22.546], [1.05, 6.419, 15.943], [1.231, 6.566, 19.066], [2.577, 1.307, 20.779], [1.574, 4.703, 16.9], [4.042, 8.306, 22.178], [2.586, 7.162, 14.912], [5.314, 3.146, 14.831], [-0.016, 1.474, 18.434], [2.573, 4.811, 20.782], [0.095, 6.557, 22.542], [7.443, 10.013, 17.033], [0.048, 1.312, 20.584], [4.044, 1.306, 22.176], [0.925, 10.107, 18.756], [9.418, 3.347, 18.301], [7.826, 1.305, 20.789], [6.638, 4.589, 14.875], [2.897, 3.058, 22.592], [2.896, 6.56, 22.597], [6.228, 10.26, 11.992], [1.398, 1.352, 14.174], [5.847, 6.328, 14.853], [1.176, 1.433, 16.76], [6.095, 8.279, 14.39], [4.124, 8.799, 13.455], [9.793, 6.924, 13.047], [3.495, 9.121, 18.131], [10.007, 0.778, 14.76], [4.197, 10.366, 11.945]]}, "run_times": ["melt and quench of 2 cells with the learned potential PET-MAD, 64 runs (154 atoms): 1,735 to 4,875 s each on 4 vCPUs (AMD EPYC, Intel Xeon).", "r²SCAN relaxation, 128 runs (154 atoms): 93 to 988 s each on 16 vCPUs (AMD EPYC, Intel Xeon).", "HSE06 single point, 4 runs (154 atoms): 385 to 633 s each on 16 vCPUs (AMD EPYC, Intel Xeon)."]}